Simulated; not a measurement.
{"formula": "BaGa2I8", "space_group": "C2/m", "property": "electric field gradients and quadrupole couplings", "method": {"name": "r²SCAN+rVV10", "program": "dft", "known_error": "In our tests on 74 crystals, 83 quadrupole couplings of various elements lay typically 10% from the measured ones, and within 25% four times in five, though small ones can be far off."}, "notes": ["The gradients are for atoms at rest. Vzz is the tensor's principal value of largest size. A coupling is the size of eQVzz/h, for the isotope's tabulated quadrupole moment Q (Stone, IAEA, INDC(NDS)-0833, 2021). A site's number counts its element's sites in the structure's order.", "Spin–orbit coupling is left out, which can move the gradients at and beside I. In our tests it moved some heavy elements' by next to nothing, and Bi's in Bi₂Se₃ by over half.", "The remaining notes are on the crystal's structure and ground state.", "The gap of a halide in r²SCAN+rVV10 is typically 25 to 35% too narrow, by our tests.", "With spin–orbit coupling a gap in r²SCAN+rVV10 is usually too narrow, so it needn't be nearer the real one than the gap without."], "caution": "Some of these results are doubtful; see the notes after them.", "structure": {"cell": {"a": 14.534, "b": 8.208, "c": 8.427, "beta": 107.69}, "sites": [["Ba", "2a", 0, 0, 0], ["Ga", "4i", 0.1994, 0, 0.6873], ["I", "4i", 0.1816, 0, 0.3734], ["I", "4i", 0.3827, 0, 0.8155], ["I", "8j", 0.1165, 0.2464, 0.771]], "relaxed_in": "r²SCAN+rVV10", "starting_structure": "a calculated one from the Open Quantum Materials Database"}, "values": {"sites": {"Ba": {"Vzz_1e21_V_per_m2": -7.83, "asymmetry": 0.34, "isotope": "137Ba", "quadrupole_coupling_size_MHz": 44.7, "highest_NQR_line_MHz": 22.8}, "Ga": {"Vzz_1e21_V_per_m2": -1.99, "asymmetry": 0.97, "isotope": "69Ga", "quadrupole_coupling_size_MHz": 8.21, "highest_NQR_line_MHz": 4.7}, "I1": {"Vzz_1e21_V_per_m2": 56.7, "asymmetry": 0.05, "Vzz_axis": "towards a neighbouring Ga", "isotope": "127I", "quadrupole_coupling_size_MHz": 944, "highest_NQR_line_MHz": 283}, "I2": {"Vzz_1e21_V_per_m2": 62.6, "asymmetry": 0.17, "Vzz_axis": "towards a neighbouring Ga", "isotope": "127I", "quadrupole_coupling_size_MHz": 1041, "highest_NQR_line_MHz": 311}, "I3": {"Vzz_1e21_V_per_m2": 55.8, "asymmetry": 0.23, "Vzz_axis": "towards a neighbouring Ga", "isotope": "127I", "quadrupole_coupling_size_MHz": 928, "highest_NQR_line_MHz": 275}}}, "ground_state": {"method": "r²SCAN+rVV10", "program": "dft", "energy_above_hull_meV_per_atom": 38, "magnetic_order": "none"}, "notes_on_the_results": {"notes": ["By Löwdin's projections, I1's p orbital along the axis of Vzz holds 1.48 electrons, and the two across it 1.88 each on average; I2's p orbital along the axis of Vzz holds 1.45 electrons, and the two across it 1.90 each on average; I3's p orbital along the axis of Vzz holds 1.47 electrons, and the two across it 1.86 each on average. These counts move charge from anions to cations, so they compare only between sites with like neighbours, and to about 0.03 electron. In our tests such counts followed large changes of a gradient, but not always those of about 10%.", "Where the asymmetry is near 1, Vzz's sign and axis say little.", "The remaining notes are on the crystal's structure and ground state.", "The crystal's relaxation moved far from the starting structure.", "The crystal lies 38 meV per atom above another structure of this formula, one built by analogy with a form of BaAl₂Cl₈, in space group P2/c."]}, "run_times": {"this_property": ["r²SCAN+rVV10 single point with electric field gradients (11 atoms, 96 k-points): 11 s on 16 vCPUs (AMD EPYC).", "r²SCAN+rVV10 single point (11 atoms, 96 k-points): 20 s on 16 vCPUs (AMD EPYC).", "Together these used 8.3 vCPU-minutes."]}}